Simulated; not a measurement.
{"series": "on amorphous SiO₂ with 4.1 OH per nm²: InMe₃ loses one Me after another, the first as it arrives from the gas", "what_changes": "the number of ligands already lost", "about": "These values are gathered from the members' own records, and the series may have further members that aren't given here. A pair of members is compared in the methods that have both. The methods disagree on it if two put it in opposite orders, each by more than any stated margin, and it's otherwise too close to tell if one is within that margin. Signs are counted likewise. A percentage is null where the mean size is within the margin. Agreement between methods doesn't show that they're right.", "quantities": [{"quantity": "the barrier from the lowest earlier minimum on the surface to the saddle, in eV", "methods_and_checks": ["Plane-wave PAW DFT on slabs in the DFT code, with no zero-point terms. A learned potential proposed the structures, r²SCAN+rVV10 converged them, and any other method is a single point on those. This sort of step missed our check against measurements. Against 4 measured apparent activation energies, of silanes with silica's OH and of water with Al–CH₃, with zero-point terms added, r²SCAN+rVV10 was off by 0.27 eV on average (31% of their mean size), and too low in 2. On the same structures the error was 0.26 eV (30%) in HSE06-D3(BJ), 0.28 eV (33%) in rev-vdW-DF2, 0.48 eV (56%) in RPBE. Of 5 differences over 0.3 eV between those cases, r²SCAN+rVV10 had the right sign in 3, and was off by 0.45 eV (55%) on average. One reference was measured in supercritical CO₂, and one is our slope through two measured rates. No barrier of a metal precursor, or on a nitride, was checked. As a rough test of energies, one molecule's ligand exchanges in r²SCAN+rVV10 released this share of a whole cycle's measured heat, which includes the film's condensation: 72% for Al₂O₃. RPBE has no dispersion term, so can put a state that dispersion binds, as it does a large adsorbed molecule, far too high. The methods' agreement is therefore also counted without it. A value “on a cluster” is a hybrid's on the slab, corrected to the named method on a cluster that is cut from it, and so isn't independent of that hybrid's."], "members": [{"member": "1", "note": "Its own record lists a doubt. Its first exchange was kept to paired silanols, and so may be at another site than that exchange's own record has. It lies at whichever site of one amorphous patch its own search chose, so a difference from another member can be that of their sites.", "r²SCAN+rVV10": 0.96, "CCSD(T) on a cluster": 1.23, "HSE06-D3(BJ)": 1.14, "rev-vdW-DF2": 1.03, "RPBE": 1.07, "ωB97M-V": 1.21}, {"member": "2", "note": "Its own record lists a doubt. Its step draws two distant sites together, and its energies may be far lower at a closer pair. Its first exchange was kept to paired silanols, and so may be at another site than that exchange's own record has. It lies at whichever site of one amorphous patch its own search chose, so a difference from another member can be that of their sites.", "r²SCAN+rVV10": 1.37, "CCSD(T) on a cluster": 1.58, "HSE06-D3(BJ)": 1.5, "rev-vdW-DF2": 1.43, "RPBE": 1.72, "ωB97M-V": 1.56}], "agreement": {"margin": 0.03, "all methods but CCSD(T) on a cluster and RPBE": {"on_each_member's_sign": {"agree": 2, "disagree": 0}, "on_each_pair's_order": {"agree": 1, "disagree": 0}}, "all methods": {"on_each_member's_sign": {"agree": 2, "disagree": 0}, "on_each_pair's_order": {"agree": 1, "disagree": 0}}, "HSE06-D3(BJ) against r²SCAN+rVV10": {"on_each_member's_sign": {"agree": 2, "disagree": 0}, "on_each_pair's_order": {"agree": 1, "disagree": 0}, "mean_difference": 0.155, "mean_absolute_difference_as_percent_of_the_mean_size": 13.3, "mean_absolute_difference_in_changes_between_members_as_percent_of_their_mean_size": 12.2}, "rev-vdW-DF2 against r²SCAN+rVV10": {"on_each_member's_sign": {"agree": 2, "disagree": 0}, "on_each_pair's_order": {"agree": 1, "disagree": 0}, "mean_difference": 0.065, "mean_absolute_difference_as_percent_of_the_mean_size": 5.6, "mean_absolute_difference_in_changes_between_members_as_percent_of_their_mean_size": 2.4}, "ωB97M-V against r²SCAN+rVV10": {"on_each_member's_sign": {"agree": 2, "disagree": 0}, "on_each_pair's_order": {"agree": 1, "disagree": 0}, "mean_difference": 0.22, "mean_absolute_difference_as_percent_of_the_mean_size": 18.9, "mean_absolute_difference_in_changes_between_members_as_percent_of_their_mean_size": 14.6}, "CCSD(T) on a cluster against r²SCAN+rVV10": {"on_each_member's_sign": {"agree": 2, "disagree": 0}, "on_each_pair's_order": {"agree": 1, "disagree": 0}, "mean_difference": 0.24, "mean_absolute_difference_as_percent_of_the_mean_size": 20.6, "mean_absolute_difference_in_changes_between_members_as_percent_of_their_mean_size": 14.6}, "RPBE against r²SCAN+rVV10": {"on_each_member's_sign": {"agree": 2, "disagree": 0}, "on_each_pair's_order": {"agree": 1, "disagree": 0}, "mean_difference": 0.23, "mean_absolute_difference_as_percent_of_the_mean_size": 19.7, "mean_absolute_difference_in_changes_between_members_as_percent_of_their_mean_size": 58.5}}}, {"quantity": "the largest rise on the whole way from the reactants to the products, any desorption included, in eV", "methods_and_checks": ["Plane-wave PAW DFT on slabs in the DFT code, with no zero-point terms. A learned potential proposed the structures, r²SCAN+rVV10 converged them, and any other method is a single point on those. This sort of step missed our check against measurements. Against 4 measured apparent activation energies, of silanes with silica's OH and of water with Al–CH₃, with zero-point terms added, r²SCAN+rVV10 was off by 0.27 eV on average (31% of their mean size), and too low in 2. On the same structures the error was 0.26 eV (30%) in HSE06-D3(BJ), 0.28 eV (33%) in rev-vdW-DF2, 0.48 eV (56%) in RPBE. Of 5 differences over 0.3 eV between those cases, r²SCAN+rVV10 had the right sign in 3, and was off by 0.45 eV (55%) on average. One reference was measured in supercritical CO₂, and one is our slope through two measured rates. No barrier of a metal precursor, or on a nitride, was checked. As a rough test of energies, one molecule's ligand exchanges in r²SCAN+rVV10 released this share of a whole cycle's measured heat, which includes the film's condensation: 72% for Al₂O₃. RPBE has no dispersion term, so can put a state that dispersion binds, as it does a large adsorbed molecule, far too high. The methods' agreement is therefore also counted without it. A value “on a cluster” is a hybrid's on the slab, corrected to the named method on a cluster that is cut from it, and so isn't independent of that hybrid's."], "members": [{"member": "1", "note": "Its own record lists a doubt. Its first exchange was kept to paired silanols, and so may be at another site than that exchange's own record has. It lies at whichever site of one amorphous patch its own search chose, so a difference from another member can be that of their sites.", "r²SCAN+rVV10": 0.96, "CCSD(T) on a cluster": 1.23, "HSE06-D3(BJ)": 1.14, "rev-vdW-DF2": 1.03, "RPBE": 1.07, "ωB97M-V": 1.21}, {"member": "2", "note": "Its own record lists a doubt. Its step draws two distant sites together, and its energies may be far lower at a closer pair. Its first exchange was kept to paired silanols, and so may be at another site than that exchange's own record has. It lies at whichever site of one amorphous patch its own search chose, so a difference from another member can be that of their sites.", "r²SCAN+rVV10": 1.37, "CCSD(T) on a cluster": 1.58, "HSE06-D3(BJ)": 1.5, "rev-vdW-DF2": 1.43, "RPBE": 1.72, "ωB97M-V": 1.56}], "agreement": {"margin": 0.03, "all methods but CCSD(T) on a cluster and RPBE": {"on_each_member's_sign": {"agree": 2, "disagree": 0}, "on_each_pair's_order": {"agree": 1, "disagree": 0}}, "all methods": {"on_each_member's_sign": {"agree": 2, "disagree": 0}, "on_each_pair's_order": {"agree": 1, "disagree": 0}}, "HSE06-D3(BJ) against r²SCAN+rVV10": {"on_each_member's_sign": {"agree": 2, "disagree": 0}, "on_each_pair's_order": {"agree": 1, "disagree": 0}, "mean_difference": 0.155, "mean_absolute_difference_as_percent_of_the_mean_size": 13.3, "mean_absolute_difference_in_changes_between_members_as_percent_of_their_mean_size": 12.2}, "rev-vdW-DF2 against r²SCAN+rVV10": {"on_each_member's_sign": {"agree": 2, "disagree": 0}, "on_each_pair's_order": {"agree": 1, "disagree": 0}, "mean_difference": 0.065, "mean_absolute_difference_as_percent_of_the_mean_size": 5.6, "mean_absolute_difference_in_changes_between_members_as_percent_of_their_mean_size": 2.4}, "ωB97M-V against r²SCAN+rVV10": {"on_each_member's_sign": {"agree": 2, "disagree": 0}, "on_each_pair's_order": {"agree": 1, "disagree": 0}, "mean_difference": 0.22, "mean_absolute_difference_as_percent_of_the_mean_size": 18.9, "mean_absolute_difference_in_changes_between_members_as_percent_of_their_mean_size": 14.6}, "CCSD(T) on a cluster against r²SCAN+rVV10": {"on_each_member's_sign": {"agree": 2, "disagree": 0}, "on_each_pair's_order": {"agree": 1, "disagree": 0}, "mean_difference": 0.24, "mean_absolute_difference_as_percent_of_the_mean_size": 20.6, "mean_absolute_difference_in_changes_between_members_as_percent_of_their_mean_size": 14.6}, "RPBE against r²SCAN+rVV10": {"on_each_member's_sign": {"agree": 2, "disagree": 0}, "on_each_pair's_order": {"agree": 1, "disagree": 0}, "mean_difference": 0.23, "mean_absolute_difference_as_percent_of_the_mean_size": 19.7, "mean_absolute_difference_in_changes_between_members_as_percent_of_their_mean_size": 58.5}}}, {"quantity": "the reaction energy, in eV", "methods_and_checks": ["Plane-wave PAW DFT on slabs in the DFT code, with no zero-point terms. A learned potential proposed the structures, r²SCAN+rVV10 converged them, and any other method is a single point on those. This sort of step missed our check against measurements. Against 4 measured apparent activation energies, of silanes with silica's OH and of water with Al–CH₃, with zero-point terms added, r²SCAN+rVV10 was off by 0.27 eV on average (31% of their mean size), and too low in 2. On the same structures the error was 0.26 eV (30%) in HSE06-D3(BJ), 0.28 eV (33%) in rev-vdW-DF2, 0.48 eV (56%) in RPBE. Of 5 differences over 0.3 eV between those cases, r²SCAN+rVV10 had the right sign in 3, and was off by 0.45 eV (55%) on average. One reference was measured in supercritical CO₂, and one is our slope through two measured rates. No barrier of a metal precursor, or on a nitride, was checked. As a rough test of energies, one molecule's ligand exchanges in r²SCAN+rVV10 released this share of a whole cycle's measured heat, which includes the film's condensation: 72% for Al₂O₃. RPBE has no dispersion term, so can put a state that dispersion binds, as it does a large adsorbed molecule, far too high. The methods' agreement is therefore also counted without it. A value “on a cluster” is a hybrid's on the slab, corrected to the named method on a cluster that is cut from it, and so isn't independent of that hybrid's."], "members": [{"member": "1", "note": "Its own record lists a doubt. Its first exchange was kept to paired silanols, and so may be at another site than that exchange's own record has. It lies at whichever site of one amorphous patch its own search chose, so a difference from another member can be that of their sites.", "r²SCAN+rVV10": -0.17, "CCSD(T) on a cluster": -0.15, "HSE06-D3(BJ)": -0.04, "rev-vdW-DF2": -0.11, "RPBE": -0.4, "ωB97M-V": -0.12}, {"member": "2", "note": "Its own record lists a doubt. Its step draws two distant sites together, and its energies may be far lower at a closer pair. Its first exchange was kept to paired silanols, and so may be at another site than that exchange's own record has. It lies at whichever site of one amorphous patch its own search chose, so a difference from another member can be that of their sites.", "r²SCAN+rVV10": 0.45, "CCSD(T) on a cluster": 0.45, "HSE06-D3(BJ)": 0.58, "rev-vdW-DF2": 0.54, "RPBE": 0.53, "ωB97M-V": 0.46}], "agreement": {"margin": 0.03, "all methods but CCSD(T) on a cluster and RPBE": {"on_each_member's_sign": {"agree": 2, "disagree": 0}, "on_each_pair's_order": {"agree": 1, "disagree": 0}}, "all methods": {"on_each_member's_sign": {"agree": 2, "disagree": 0}, "on_each_pair's_order": {"agree": 1, "disagree": 0}}, "HSE06-D3(BJ) against r²SCAN+rVV10": {"on_each_member's_sign": {"agree": 2, "disagree": 0}, "on_each_pair's_order": {"agree": 1, "disagree": 0}, "mean_difference": 0.13, "mean_absolute_difference_as_percent_of_the_mean_size": 41.9, "mean_absolute_difference_in_changes_between_members_as_percent_of_their_mean_size": 0.0}, "rev-vdW-DF2 against r²SCAN+rVV10": {"on_each_member's_sign": {"agree": 2, "disagree": 0}, "on_each_pair's_order": {"agree": 1, "disagree": 0}, "mean_difference": 0.075, "mean_absolute_difference_as_percent_of_the_mean_size": 24.2, "mean_absolute_difference_in_changes_between_members_as_percent_of_their_mean_size": 4.8}, "ωB97M-V against r²SCAN+rVV10": {"on_each_member's_sign": {"agree": 2, "disagree": 0}, "on_each_pair's_order": {"agree": 1, "disagree": 0}, "mean_difference": 0.03, "mean_absolute_difference_as_percent_of_the_mean_size": 9.7, "mean_absolute_difference_in_changes_between_members_as_percent_of_their_mean_size": 6.5}, "CCSD(T) on a cluster against r²SCAN+rVV10": {"on_each_member's_sign": {"agree": 2, "disagree": 0}, "on_each_pair's_order": {"agree": 1, "disagree": 0}, "mean_difference": 0.01, "mean_absolute_difference_as_percent_of_the_mean_size": 3.2, "mean_absolute_difference_in_changes_between_members_as_percent_of_their_mean_size": 3.2}, "RPBE against r²SCAN+rVV10": {"on_each_member's_sign": {"agree": 2, "disagree": 0}, "on_each_pair's_order": {"agree": 1, "disagree": 0}, "mean_difference": -0.075, "mean_absolute_difference_as_percent_of_the_mean_size": 50.0, "mean_absolute_difference_in_changes_between_members_as_percent_of_their_mean_size": 50.0}}}]}